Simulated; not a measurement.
{"formula": "Hf2ZnN", "space_group": "R-3m", "property": "electric field gradients and quadrupole couplings", "method": {"name": "r²SCAN", "program": "dft", "known_error": "In our tests on 74 crystals, 83 quadrupole couplings of various elements lay typically 10% from the measured ones, and within 25% four times in five, though small ones can be far off."}, "notes": ["The gradients are for atoms at rest. Vzz is the tensor's principal value of largest size. A coupling is the size of eQVzz/h, for the isotope's tabulated quadrupole moment Q (Stone, IAEA, INDC(NDS)-0833, 2021).", "Spin–orbit coupling is left out, which can move the gradients at and beside Hf. In our tests it moved some heavy elements' by next to nothing, and Bi's in Bi₂Se₃ by over half."], "caution": "Some of these results are doubtful; see the notes after them.", "structure": {"cell": {"a": 3.214, "c": 20.624}, "sites": [["Hf", "6c", 0, 0, 0.2274], ["Zn", "3a", 0, 0, 0], ["N", "3b", 0, 0, 0.5]], "relaxed_in": "r²SCAN", "starting_structure": "a calculated one from the Alexandria database"}, "values": {"sites": {"Hf": {"Vzz_1e21_V_per_m2": 10.9, "asymmetry": 0.0, "isotope": "177Hf", "quadrupole_coupling_size_MHz": 888, "highest_NQR_line_MHz": 190}, "Zn": {"Vzz_1e21_V_per_m2": -11.0, "asymmetry": 0.0, "isotope": "67Zn", "quadrupole_coupling_size_MHz": 32.6, "highest_NQR_line_MHz": 9.78}, "N": {"Vzz_1e21_V_per_m2": -0.51, "asymmetry": 0.0, "Vzz_axis": "along c", "isotope": "14N", "quadrupole_coupling_size_MHz": 0.254, "highest_NQR_line_MHz": 0.191}}}, "ground_state": {"method": "r²SCAN", "program": "dft", "energy_above_hull_meV_per_atom": 87, "magnetic_order": "none"}, "notes_on_the_results": {"notes": ["By Löwdin's projections, N's p orbital along the axis of Vzz holds 1.41 electrons, and the two across it 1.40 each on average. These counts move charge from anions to cations, so they compare only between sites with like neighbours, and to about 0.03 electron. In our tests an imbalance of under 0.2 electron followed the gradient poorly.", "At Hf and Zn, a coarser mesh of k-points may change the gradient by up to a quarter, or by 0.04 × 10²¹ V/m² where it is small.", "The remaining notes are on the crystal's structure and ground state.", "Another structure of this formula, one built by analogy with a form of Ti₂ZnN, in space group Cmcm, lies 46 meV per atom below the crystal."]}, "run_times": {"this_property": ["r²SCAN single point with electric field gradients (4 atoms, 17,150 k-points): 23 s on 16 vCPUs (AMD EPYC).", "r²SCAN single point with electric field gradients (4 atoms, 6,250 k-points): 31 s on 4 vCPUs (AMD EPYC).", "r²SCAN single point (4 atoms, 4,096 k-points): 37 s on 4 vCPUs (AMD EPYC).", "Together these used 11 vCPU-minutes."]}}